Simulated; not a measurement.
{"formula": "C26H19N3O6", "space_group": "C2", "property": "band gap under pressure", "method": {"name": "r²SCAN+rVV10, from cells of slightly less and more volume with the shape and atoms relaxed, at 0 K", "program": "dft", "known_error": "In our tests of r²SCAN on nine mostly stiff crystals without moments, the gap's dE/d ln V was on average 1.0 eV from the measured one and its dE/dP 7 meV per GPa, though a soft crystal's error per GPa can be many times that."}, "notes": ["Its molecules, chains or layers are only weakly bound to one another, so the modulus, and any slope per GPa, is rough.", "The remaining notes are on the crystal's structure and ground state.", "In a crystal of molecules, the gap in r²SCAN+rVV10 was typically 35 to 45% narrower than by G₀W₀ in our tests."], "structure": {"cell": {"a": 23.417, "b": 12.637, "c": 3.639, "beta": 96.24}, "sites": [["C", "2a", 0, 0, 0], ["C", "2a", 0, 0.2188, 0], ["C", "4c", 0.0274, 0.5263, 0.941], ["C", "4c", 0.0273, 0.7141, 0.9411], ["C", "4c", 0.0451, 0.8251, 0.8937], ["C", "4c", 0.0472, 0.0539, 0.173], ["C", "4c", 0.0471, 0.164, 0.1717], ["C", "4c", 0.0556, 0.621, 0.8808], ["C", "4c", 0.0975, 0.2208, 0.3645], ["C", "4c", 0.1981, 0.5155, 0.5934], ["C", "4c", 0.2083, 0.9958, 0.0826], ["C", "4c", 0.222, 0.8912, 0.0151], ["C", "4c", 0.2239, 0.3541, 0.8534], ["C", "4c", 0.251, 0.5592, 0.7168], ["H", "2a", 0, 0.3042, 0], ["H", "4c", 0.0484, 0.4518, 0.8968], ["H", "4c", 0.0832, 0.0114, 0.3148], ["H", "4c", 0.0981, 0.6218, 0.7884], ["H", "4c", 0.1295, 0.3603, 0.4871], ["H", "4c", 0.1655, 0.561, 0.4268], ["H", "4c", 0.1668, 0.0281, 0.9794], ["H", "4c", 0.1911, 0.8398, 0.8615], ["H", "4c", 0.2104, 0.2732, 0.8954], ["H", "4c", 0.239, 0.14, 0.3513], ["O", "4c", 0.0881, 0.8584, 0.7771], ["O", "4c", 0.0923, 0.3247, 0.354], ["O", "4c", 0.139, 0.1741, 0.5195], ["N", "2a", 0, 0.8879, 0], ["N", "4c", 0.1846, 0.4152, 0.6615]], "relaxed_in": "r²SCAN+rVV10", "starting_structure": "a measured one from the Crystallography Open Database"}, "values": {"gap_slope_with_pressure_meV_per_GPa": -163, "gap_slope_with_log_volume_eV": 1.99, "least_direct_gap_slope_with_log_volume_eV": 1.99, "hydrostatic_bulk_modulus_GPa": 12.2}, "ground_state": {"method": "r²SCAN+rVV10", "program": "dft", "energy_above_hull_meV_per_atom": 211, "band_gap_eV": 2.38, "magnetic_order": "none"}, "notes_on_the_results": {"notes": ["With 2% less and more volume (steps of 0.02 in ln V), and the shape and atoms relaxed, the pressure changes by +0.27 and −0.22 GPa, which is a bulk modulus of 12.2 GPa. Each 1% of volume changes a by 0.25%, b by 0.21% and c by 0.59%, and the angles too.", "The r²SCAN+rVV10 gap changes by −41 meV when squeezed and by +39 meV when stretched, so dE/d ln V is 1.99 eV and dE/dP is −163.1 meV per GPa.", "The gap stays direct, so the least direct gap has nearly the same slope.", "The remaining notes are on the crystal's structure and ground state.", "Its volume ends 7% smaller than in the measured structure from which it began. The calculation leaves out thermal and zero-point expansion."]}, "run_times": {"this_property": ["r²SCAN+rVV10 relaxation in a fixed cell, 9 runs (54 atoms, 80 k-points): from 32 s (1 step) to 3.3 min (9 steps) on 16 vCPUs, summing to 16 min.", "r²SCAN+rVV10 single point with band energies, 3 runs (54 atoms): from 21 s (21 k-points, bands at 31 k-points) to 40 s (21 k-points, bands at 32 k-points) on 16 vCPUs (Intel Xeon), summing to 98 s.", "Together these used 4.6 vCPU-hours."]}}